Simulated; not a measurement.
{"formula": "V6Cr5Fe", "space_group": "Immm", "property": "magnetocrystalline anisotropy and orbital moments", "method": {"name": "r²SCAN with spin–orbit coupling, in the projected form, by second variation, summed by tetrahedra, without the spins' canting", "program": "dft", "known_error": "On 20 ferromagnetic metals in our tests, given their measured structures and orders, it had the measured easy direction for 16 and the anisotropy constant within a factor of two for 10, but another order can reverse its sign. r²SCAN has no unique form for spins that can tilt. On 60 random magnets with small cells, in the DFT code but with smearing, older PAW data and coarser k-meshes, the spin–orbit part in its multicollinear form, which we trust less, differed from the projected form's by a median of 21%, and had the other sign for 6."}, "notes": ["In the calculated order, spins are opposed in all of the Cr3–V1 pairs at 2.53 Å and in all of the Cr2–V1 pairs at 2.54 Å. An element's sites are numbered as they come in the structure. The real crystal's pattern can be another.", "The anisotropy field is 2K/M, the magnetic hardness is √(K/μ₀M²), and the bound on the energy product is for a coercivity as large as that field.", "The anisotropy is for 0 K, and includes the dipolar energy. We haven't tested the orbital moments against measurements.", "The remaining notes are on the crystal's structure and ground state.", "r²SCAN puts the magnetic metals Cr, Fe and Co too low in energy beside many of their compounds, so one that has been made can seem unstable, most of all where that element is among its competing phases.", "r²SCAN can give a metal moments that are too large, or that the real one lacks, and can choose the wrong order."], "structure": {"cell": {"a": 4.158, "b": 5.872, "c": 12.423}, "sites": [["V", "4g", 0, 0.2497, 0], ["V", "8l", 0, 0.2503, 0.3332], ["Cr", "2b", 0, 0.5, 0.5], ["Cr", "4i", 0, 0, 0.1665], ["Cr", "4j", 0.5, 0, 0.3343], ["Fe", "2c", 0.5, 0.5, 0]], "relaxed_in": "r²SCAN", "starting_structure": "a calculated one from the Alexandria database"}, "values": {"anisotropy_constant_MJ_per_m3": 0.031, "anisotropy_energy_meV_per_magnetic_atom": 0.0024, "easy_axis": "b", "hard_axis": "c", "direction_is_clear_of_the_k_point_error": true, "anisotropy_field_T": 0.37, "magnetic_hardness_parameter": 0.94, "bound_on_the_energy_product_kJ_per_m3": 9, "spin_magnetisation_T": 0.21, "orbital_moments_μB": {"spins along b": {"V1": -0.018, "V2": -0.018, "Cr1": -0.006, "Cr2": -0.007, "Cr3": -0.005, "Fe": 0.037}, "spins along a": {"V1": -0.017, "V2": -0.018, "Cr1": -0.005, "Cr2": -0.007, "Cr3": -0.006, "Fe": 0.037}}}, "ground_state": {"method": "r²SCAN", "program": "dft", "energy_above_hull_meV_per_atom": 12, "magnetic_order": "ferrimagnetic"}, "notes_on_the_results": {"notes": ["Spin–orbit coupling is added to the collinear state by second variation. In r²SCAN the spin moments within atomic spheres are V1 −1.17, V2 −1.12, Cr1 1.67, Cr2 1.66, Cr3 1.69, Fe 1.92 μB. The magnetic atoms are taken to be those of V1, V2, Cr1, Cr2, Cr3 and Fe.", "The easiest direction is b. Spins along a cost 0.0024 meV per magnetic atom more, and along c, the hardest, 0.0044. The barrier between the first two is K = 0.0307 MJ/m³, to within about 0.0044 from the k-points and how they are summed.", "In meV per magnetic atom, the energy along a less that along b is made of +0.0019 from spin–orbit coupling in second variation with smearing, +0.0006 from removing the smearing and −0.0001 from the dipolar fields between the atoms (without a sample's shape). Half the change in each element's spin–orbit energy is V +0.0008, Cr −0.0006, Fe +0.0016. That splits what two elements cause together equally between them, and would add up to the first part if second order were exact.", "Orbital moments are means over a site's atoms, projected on orthogonalised (Löwdin) atomic orbitals, in second variation, and positive where parallel to the atom's spin.", "The dipolar part is summed over the spin density of the run without spin–orbit coupling. It leaves out each atom's field on itself, taking an atom to be all the points that lie nearest to it.", "In its projected form, r²SCAN sees the spin density only along the direction that is being tested, so a tilt of the spins away from that direction has no exchange field. Symmetry lets the spins cant when they lie along some of these directions. The projected form leaves out the energy of that canting, which can exceed the whole anisotropy, and reverse its sign.", "The finest k-mesh has 1,944 points. The directions' energies are summed on it by tetrahedra, which have no smearing but converge more slowly with the k-mesh. The density, the spin and orbital moments and the elements' shares have a Gaussian smearing of 0.1 eV. The PAW data and the cutoff, of 561 eV, are the defaults of the DFT code."]}, "run_times": {"this_property": ["r²SCAN single point (12 atoms, 243 k-points, spin-polarised): 46 s on 4 vCPUs (Intel Xeon).", "NumPy and SciPy, dipolar sum over the spin density: 8 s on 4 vCPUs (Intel Xeon).", "r²SCAN single point with force-theorem magnetic anisotropy, continued from the converged state (12 atoms, 243 k-points, 1,944-point k-mesh for the non-self-consistent bands, spin-polarised): 6.2 min on 4 vCPUs (Intel Xeon).", "Together these used 29 vCPU-minutes."]}}